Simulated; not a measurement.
{"formula": "BaIr2GaP", "space_group": "I4mm", "property": "surface energy and work function", "of": {"face": "(1 0 1)", "terminations": ["half a plane of Ba, with Ir at 0.90 Å beneath it as cut", "half a plane of Ba, with Ir at 1.04 Å beneath it as cut"]}, "method": {"name": "r²SCAN on a slab", "program": "dft", "known_error": "In our r²SCAN tests, work functions were 0.2 eV too low on average and up to 0.7 (37 faces of 16 crystals), and five elements' mean surface energies within 21% of measurement; compounds' are untested."}, "notes": ["The surface stress is rough: in our test on one face of a metal, it went from 0.8 to 1.9 N/m with the mesh and the thickness.", "The cut leaves half of one plane on each side, and a face that ends in a whole plane can have very different values.", "The cut breaks 7.5 Ba–P (3.41 Å), 7.5 Ir–Ir (2.90 Å), 3.8 Ir–Ga (2.49 Å) and 3.8 Ir–P (2.31 Å) bonds per nm², for the two new faces together.", "The slab's two sides differ, so its energy and stress are their means, and any pair of numbers is in the order of the terminations.", "The slab is bare and stoichiometric. A learned potential (PET-OMat) chose its cut and starting positions, from which r²SCAN relaxed it, with its middle held. A reconstruction may have been missed, and no other thickness was tried.", "The values leave out spin–orbit coupling."], "caution": "Some of these results are doubtful; see the notes after them.", "values": {"mean_surface_energy_J_per_m2": 1.32, "work_function_eV": [2.62, 2.67], "mean_tensile_surface_stress_averaged_over_directions_N_per_m": 0.2, "outer_atoms_move_out_from_slab_middle_A": [{"Ba": -0.05}, {"Ba": -0.17}]}, "structure": {"cell": {"a": 4.1, "c": 12.338}, "sites": [["Ba", "2a", 0, 0, 0], ["Ir", "4b", 0, 0.5, 0.232], ["Ga", "2a", 0, 0, 0.3464], ["P", "2a", 0, 0, 0.6453]], "relaxed_in": "r²SCAN", "starting_structure": "a calculated one from the Open Quantum Materials Database", "slab": {"atoms": 40, "thickness_A": 15.6, "surface_cell": {"a": 6.82, "b": 8.2, "gamma": 72.5}}}, "ground_state": {"method": "r²SCAN", "program": "dft", "energy_above_hull_meV_per_atom": 0, "magnetic_order": "none"}, "notes_on_the_results": {"notes": ["Those differ slightly, which adds to the error of any difference between the runs, and can by itself fail a check.", "Another cut of this face gives 1.33 J/m², as the mean of its two sides."]}, "run_times": {"this_property": ["The learned potential PET-OMat, first guess at the structure, which DFT may not use (5 atoms): 9 s on 4 vCPUs (Intel Xeon).", "The learned potential PET-OMat, screening and relaxations of candidate slabs, 3 runs (at most 112 atoms): from 45 s (1 face) to 1.9 min (12 faces) on 16 vCPUs (AMD EPYC), summing to 3.6 min.", "r²SCAN relaxation in a fixed cell, 4 runs (cell with vacuum): from 27 s (15 atoms, 81 k-points, 5 steps) to 1.9 min (40 atoms, 30 k-points, 10 steps) on 16 vCPUs, summing to 3.9 min.", "r²SCAN single point, 6 runs: from 17 s (10 atoms, 1,100 k-points) to 3.5 min (25 atoms, 98 k-points, cell with vacuum) on 16 vCPUs, summing to 9.1 min.", "r²SCAN single point, 3 runs (5 atoms): from 1.8 min (2,156 k-points) to 3.8 min (2,254 k-points) on 4 vCPUs (Intel Xeon), summing to 8.7 min.", "r²SCAN relaxation in a fixed cell (30 atoms, 49 k-points, cell with vacuum, 4 steps): 5.0 min on 16 vCPUs (Intel Xeon).", "r²SCAN single point (30 atoms, 100 k-points, cell with vacuum): 2.7 min on 16 vCPUs (Intel Xeon).", "Together these used 7.1 vCPU-hours.", "These runs were for 5 cuts of its faces together."]}}